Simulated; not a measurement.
{"formula": "C6H4F2O", "space_group": "P2_12_12_1", "property": "band gap", "method": {"name": "HSE06, without phonons or spin–orbit coupling, but for the values that name the coupling", "program": "dft", "known_error": "In our tests on crystals of molecules or rare-gas atoms, HSE06's gap was 2 to 4.6 eV narrower than our G₀W₀'s and 3.8 narrower than one measured band gap, though 0.3 above one edge of absorption."}, "notes": ["HSE06's band edges were sought on its k-mesh, at points where the ground state's bands lie at or near their edges, and where its own levels pointed to a narrower gap. So a place that symmetry doesn't fix is usually taken from those bands, and is only rough.", "Coordinates of k are in the reciprocal axes of the conventional cell."], "values": {"band_gap_eV": 5.34, "gap_type": "indirect", "valence_top_at": "near k = (0.27, 0.3, 0)", "conduction_bottom_at": "zone-boundary point k = (0, 0.5, 0)", "least_direct_gap_eV": 5.42, "least_direct_gap_at": "zone-boundary point k = (0, 0.5, 0)", "band_gap_with_spin_orbit_eV": 5.34}, "structure": {"cell": {"a": 4.851, "b": 5.544, "c": 18.692}, "sites": [["C", "4a", 0.0962, 0.1443, 0.0698], ["C", "4a", 0.1046, 0.3311, 0.1188], ["C", "4a", 0.076, 0.8541, 0.3244], ["C", "4a", 0.1047, 0.4673, 0.4205], ["C", "4a", 0.2085, 0.5208, 0.8641], ["C", "4a", 0.2282, 0.3264, 0.8181], ["H", "4a", 0.0402, 0.766, 0.0045], ["H", "4a", 0.0676, 1.0043, 0.2875], ["H", "4a", 0.0545, 0.6589, 0.8561], ["H", "4a", 0.2407, 0.1383, 0.0257], ["O", "4a", 0.1279, 0.2775, 0.4663], ["F", "4a", 0.0474, 0.3126, 0.7638], ["F", "4a", 0.1991, 0.4991, 0.6104]], "relaxed_in": "r²SCAN+rVV10", "starting_structure": "a measured one from the Crystallography Open Database"}, "ground_state": {"method": "r²SCAN+rVV10", "program": "dft", "energy_above_hull_meV_per_atom": 293, "band_gap_eV": 4.51, "magnetic_order": "none"}, "notes_on_the_results": {"notes": ["Spin–orbit coupling doesn't change the gap in r²SCAN on this structure, and so is taken not to change HSE06's.", "The remaining notes are on the crystal's structure and ground state.", "Its volume ends 9% smaller and its cell's c ends 7% shorter than in the measured structure from which it began. The calculation leaves out thermal and zero-point expansion."]}, "run_times": {"this_property": ["HSE06 single point with band energies (52 atoms, 12 k-points, bands at 9 k-points): 60 s on 16 vCPUs (Intel Xeon).", "r²SCAN single point (52 atoms, 18 k-points): 33 s on 4 vCPUs (Intel Xeon).", "r²SCAN single point (52 atoms, 100 k-points): 26 s on 16 vCPUs (Intel Xeon).", "r²SCAN single point with band energies, 3 runs (52 atoms, 18 k-points): from 19 s (bands at 6 k-points) to 34 s (bands at 44 k-points) on 16 vCPUs (Intel Xeon), summing to 83 s.", "r²SCAN+SOC single point with band energies (52 atoms, 18 k-points, with a search for the band edges over many further k-points): 2.3 min on 16 vCPUs (Intel Xeon).", "Together these used 84 vCPU-minutes.", "Of these, the runs added for a study of the band edges with spin–orbit coupling (methods run: r²SCAN, r²SCAN+SOC) used 68 vCPU-minutes.", "A calculation may also rest on runs that weren't added for it."]}}